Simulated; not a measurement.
{"formula": "InAs", "space_group": "F-43m", "property": "a dopant's or impurity's charge states, levels and formation energy", "of": {"defect": "Ru on In's site"}, "series": ["Guests on In's site in InAs (F-43m)", "Ru on In's site in different crystals"], "results": {"r²SCAN+rVV10": {"method": {"name": "r²SCAN+rVV10 supercell at one k-point, searched from several starting structures in PBEsol, corrected for its size, and set against HSE06's band edges, with the energies of the states that are stable or nearly so from a larger supercell of 128 atoms at four k-points", "program": "VASP 6.6.1 for the supercells and the alignment of the band edges, and our DFT code for the host's permittivities, gap in HSE06 and competing phases, with our own scripts for the search, the relaxations and the size correction", "known_error": "As it's run here, against 33 measured levels of 4d and 5d metals on a site (21 in Si or Ge), this method was 0.18 eV off on average, or 14% of the gap (35% at worst), and mostly too high, where guessing mid-gap is 26% off. Any that it didn't find in the gap (5) count as at its edge. That passed our mark. For impurities of all sorts it missed our pass mark in Ge, since it lacked over a fifth of the levels and it often mistook the change from one guest to another: 29 levels were 24% of the gap off on average, and mostly too high. The tests of the method as it's run here weren't blind: the calculation, and our rules for which values count, were refined after results on those cases had been seen, though nothing was fitted to them. Formation energies were checked only for 8 interstitial 3d metals in Si, and were 0.43 eV (16%) from measured ones on average, and mostly too low.", "formation_energies": "They are VASP's, all raised by 0.04 eV, which is our DFT code's difference from it on single points at a charge of +1, each with its own elements. That is because VASP's PAW files here are lighter."}, "values": {"host_band_gap_in_HSE06_eV": 0.43, "stable_charges": [1, 0], "further_charges_may_be_stable": true, "transition_levels": [{"charges": "+1/0", "above_valence_band_eV": null, "below_conduction_band_eV": null}], "formation_energy_with_fermi_level_at_valence_band_top_eV": {"+1": 1.9, "0": null}, "formation_energy_with_fermi_level_in_mid_gap_eV": 2.11, "growth_for_these_energies": {"favours_the_defect": "most", "chemical_potentials_from_elements_at_0_K_eV": {"Ru": -0.34, "In": -0.19}, "in_equilibrium_with": ["solid RuIn₃ from the Materials Project", "solid RuAs₂ from the Materials Project"]}}, "bader_charges": {"method": "Bader's partition of r²SCAN+rVV10's density in our DFT code, on VASP's structures and spins, in units of e. They are usually much smaller than formal charges.", "by_the_cell's_charge": {"+1": {"guest": 0.16, "atom_that_it_replaces": 0.84, "nearest_neighbours": [{"element": "As", "count": 4, "mean_charge": -0.58, "in_the_perfect_crystal": -0.84}]}}}, "second_code": {"method": "Our DFT code repeated the stable states in r²SCAN+rVV10 as single points on VASP's structures and spins, with its own PAW files and its own energies of the elements. It then searched each for a lower electronic state, with the spin free and the atoms held. The structures, the band edges, any change in a larger supercell and any hydrogen-like estimate are taken from the first calculation, so those aren't checked.", "formation_energy_from_the_elements_in_mid_gap": {"VASP_eV": 1.93, "dft_eV": 1.96, "difference_as_percent": 1.8}, "search_by_charge": {"+1": "It found no state more than 0.05 eV lower."}}}, "HSE06": {"method": {"name": "HSE06 supercell at one k-point, with the atoms relaxed from where r²SCAN+rVV10 left them after a search in PBEsol, and corrected for its size, with r²SCAN+rVV10's changes of energy in a larger supercell of 128 atoms at four k-points", "program": "Our DFT code, after the semilocal runs in VASP 6.6.1, with our own scripts for the search, the relaxations and the size correction", "known_error": "As it's run here, against 33 measured levels of 4d and 5d metals on a site (21 in Si or Ge), this method was 0.12 eV off on average, or 10% of the gap (32% at worst), and mostly too high, where guessing mid-gap is 26% off. Any that it didn't find in the gap (6) count as at its edge. That passed our mark. For impurities of all sorts it missed our pass mark in Ge, since it lacked over a fifth of the levels and it often mistook the change from one guest to another: 30 levels were 24% of the gap off on average, and mostly too high. The tests of the method as it's run here weren't blind: the calculation, and our rules for which values count, were refined after results on those cases had been seen, though nothing was fitted to them."}, "values": {"host_band_gap_eV": 0.43, "stable_charges": [1, 0], "further_charges_may_be_stable": true, "transition_levels": [{"charges": "+1/0", "above_valence_band_eV": null, "below_conduction_band_eV": null}]}}, "DD-RSH-CAM": {"method": {"name": "DD-RSH-CAM supercell at one k-point, with the atoms relaxed from where r²SCAN+rVV10 left them after a search in PBEsol, and corrected for its size, with r²SCAN+rVV10's changes of energy in a larger supercell of 128 atoms at four k-points", "program": "Our DFT code, after the semilocal runs in VASP 6.6.1, with our own scripts for the search, the relaxations and the size correction", "known_error": "As it's run here, against 31 measured levels of 4d and 5d metals on a site (21 in Si or Ge), this method was 0.17 eV off on average, or 13% of the gap (32% at worst), and mostly too high, where guessing mid-gap is 25% off. Any that it didn't find in the gap (6) count as at its edge. That passed our mark. It gave no value for 2 more. For impurities of all sorts it missed our pass mark in Ge, since it lacked over a fifth of the levels and it often mistook the change from one guest to another: 30 levels were 23% of the gap off on average, and mostly too high. The tests of the method as it's run here weren't blind: the calculation, and our rules for which values count, were refined after results on those cases had been seen, though nothing was fitted to them."}, "values": {"host_band_gap_eV": 0.53, "stable_charges": [1, 0], "transition_levels": [{"charges": "+1/0", "above_valence_band_eV": 0.5, "below_conduction_band_eV": 0.03}]}}}, "agreement": "The functionals r²SCAN+rVV10, HSE06 and DD-RSH-CAM agree that this defect can turn positive (a donor level), and that it is stable at a charge of +1 and 0. A level counts here however deep it is, and needn't dope the crystal. Further charges may be stable in r²SCAN+rVV10 and HSE06. No level has a value in two of them. Levels that aren't settled in r²SCAN+rVV10 and HSE06 are left out of this comparison, and may differ more. These results aren't independent: the hybrids start from r²SCAN+rVV10's structures and spins, or from each other's, and try no other charge, and r²SCAN+rVV10 takes HSE06's band edges.", "formation_energy_from_the_elements_in_mid_gap": {"about": "The guest comes from its element at 0 K, and any atom that it replaces returns to its own, so no compound limits their chemical potentials. The Fermi level is in the middle of HSE06's gap, and each method has its own lowest charge there. The elements have r²SCAN's structures and magnetic orders in each method, but for weak moments and moves worth under 0.05 eV, and any change that r²SCAN found in a larger supercell is added in each. Unless it's noted otherwise, the r²SCAN and rev-vdW-DF2 values are VASP's, shifted by our DFT code's difference from it on single points in r²SCAN. The HSE06 value comes from the same code and supercells as its levels, with no dispersion forces. The rev-vdW-DF2 value comes from single points in VASP on r²SCAN's structures and spins, at each charge within 0.5 eV of the lowest in r²SCAN. HSE06's and rev-vdW-DF2's formation energies haven't been checked against measurements.", "r²SCAN+rVV10": {"program": "VASP, shifted towards our DFT code", "charge": 1, "energy_eV": 1.96}, "HSE06": {"no_value": "It isn't settled in this method."}, "rev-vdW-DF2": {"program": "VASP, shifted towards our DFT code", "charge": 1, "energy_eV": 1.55}, "agreement": {"on_the_sign": "they agree", "spread_eV": 0.41, "spread_as_percent_of_the_mean_size": 23}}, "explaining_quantities": {"about": "These are for the first supercell, and the charges that came out stable, except those whose energy is only an estimate. Each functional relaxes from the last one's structure, and stops once it's predicted to gain under 8 meV more (16 in r²SCAN, after its first step), so distances may be a few hundredths of an Å off its own minimum, or still the last one's. One k-point can split bonds that should be equal, by as much as 6% for a soft centre in a narrow gap, and so a splitting of that size doesn't show a real distortion. A guest's move off its site may be false too. Orbitals are Kohn–Sham ones at the supercell's one k-point, which misses the band edges, and count from that functional's own valence-band top with no correction for the cell's charge, so they aren't transition levels. The nearest atoms needn't all be bonded.", "host_band_edges_on_r²SCAN+rVV10's_structure_with_the_mean_potentials_aligned": {"r²SCAN+rVV10": {"valence_band_top_eV": 0.0, "conduction_band_bottom_eV": 0.13}, "HSE06": {"valence_band_top_eV": -0.16, "conduction_band_bottom_eV": 0.26}}, "host_static_permittivity_in_HSE06_principal_values": [14.7, 14.7, 14.7], "r²SCAN+rVV10": {"moments_and_shares": "within VASP's atomic spheres", "nearest_atoms_of_the_replaced_atom_Å": {"As": [2.63, 2.63, 2.64, 2.64]}, "by_charge": {"+1": {"nearest_atoms_Å": {"As": [2.39, 2.39, 2.39, 2.39]}, "guest_off_its_site_Å": 0.06, "largest_move_of_a_host_atom_Å": 0.28, "the_cell's_moment_μB": 0, "highest_filled_orbital": {"eV": -0.22, "percent_on_the_guest": 12}, "lowest_empty_orbital": {"eV": 0.47, "percent_on_the_guest": 47}}}}, "HSE06": {"moments_and_shares": "Hirshfeld's and Voronoi's, in our DFT code", "nearest_atoms_of_the_replaced_atom_Å": {"As": [2.63, 2.63, 2.64, 2.64]}, "by_charge": {"+1": {"is_settled": false, "no_atom_moved_in_this_functional": true, "nearest_atoms_Å": {"As": [2.39, 2.39, 2.39, 2.39]}, "guest_off_its_site_Å": 0.06, "largest_move_of_a_host_atom_Å": 0.28, "the_cell's_moment_μB": 0, "highest_filled_orbital": {"eV": -0.29, "percent_on_the_guest": 4}, "lowest_empty_orbital": {"eV": 0.86, "percent_on_the_guest": 33}}}}, "DD-RSH-CAM": {"moments_and_shares": "Hirshfeld's and Voronoi's, in our DFT code", "nearest_atoms_of_the_replaced_atom_Å": {"As": [2.63, 2.63, 2.64, 2.64]}, "by_charge": {"+1": {"no_atom_moved_in_this_functional": true, "nearest_atoms_Å": {"As": [2.39, 2.39, 2.39, 2.39]}, "guest_off_its_site_Å": 0.06, "largest_move_of_a_host_atom_Å": 0.28, "the_cell's_moment_μB": 0, "highest_filled_orbital": {"eV": -0.28, "percent_on_the_guest": 3}, "lowest_empty_orbital": {"eV": 0.95, "percent_on_the_guest": 33}}, "0": {"nearest_atoms_Å": {"As": [2.4, 2.4, 2.41, 2.42]}, "guest_off_its_site_Å": 0.03, "largest_move_of_a_host_atom_Å": 0.26, "the_cell's_moment_μB": 1, "moment_on_the_guest_μB": 0.76, "highest_filled_orbital": {"eV": -0.05, "percent_on_the_guest": 23}, "lowest_empty_orbital": {"eV": 1.21, "percent_on_the_guest": 32}}}}}, "structure": {"host": {"relaxed_in": "r²SCAN+rVV10", "relaxed_by": "our DFT code", "cell": {"a": 6.082}, "sites": [["In", "4a", 0, 0, 0], ["As", "4c", 0.25, 0.25, 0.25]], "starting_structure": "a measured one from the Crystallography Open Database"}, "defect_in_r²SCAN+rVV10": {"supercell_vectors_Å": [[9.123, 0.0, -9.123], [0.0, 9.123, -9.123], [9.123, 9.123, 0.0]], "the_16_nearest_atoms_from_the_guest_by_charge_Å": {"+1": [["As", -1.36, 1.43, -1.35], ["As", 1.36, 1.42, 1.36], ["As", -1.4, -1.33, 1.41], ["As", 1.42, -1.33, -1.4], ["In", -3.03, -2.96, -0.01], ["In", -0.01, -2.96, -3.03], ["In", 0.02, -2.95, 3.04], ["In", 3.04, -2.96, 0.03], ["In", -3.01, 0.06, -3.01], ["In", 3.02, 0.06, 3.02], ["In", -3.03, 0.1, 3.04], ["In", 3.05, 0.1, -3.03], ["In", 0.04, 3.08, -3.01], ["In", -0.03, 3.08, 3.02], ["In", -3.02, 3.08, 0.04], ["In", 3.02, 3.08, -0.03]]}}}, "notes": {"on all the methods": ["Charges from +1 to −3 were calculated, in a supercell of 54 atoms whose images lie 12.9 Å apart. There, at one mean-value k-point, away from Γ, VASP relaxed 31 defect structures with PBEsol, and then, with r²SCAN+rVV10, the best at each charge that the defect held. A relaxation stops, often at its first step in the second functional, once it is predicted to gain under 4 meV more in the first or 8 meV in the second (16 after its first step), and that gain is counted. One that runs out of steps may have up to 50 meV left. The size correction (after Kumagai and Oba) uses a static permittivity of 14.7, from our DFT code's perturbation theory with HSE06. Of the structures in PBEsol, 12 began from random distortions, at charges of +1, 0 and −1. Where PBEsol left other forms near the best there, the lowest few were relaxed in r²SCAN+rVV10 too. That stage found no clearly lower state that is counted.", "Only the nearest neighbours are listed, so longer bonds may be left out.", "Every value leaves out spin–orbit coupling, which in r²SCAN+rVV10 narrows the host's gap by 0.11 eV (80%).", "The host was relaxed with its symmetry kept. On a coarser k-mesh that both codes took, VASP's gap with the supercell's PAW files differs from our DFT code's in HSE06 by −0.006 eV (−1.5%), and in DD-RSH-CAM by −0.042 eV (−7.8%). The conduction-band bottom is set by our DFT code's gap, so depths below it from VASP's cells would change by as much against VASP's own.", "DD-RSH-CAM's share of exact exchange comes from the electronic permittivity in HSE06, since r²SCAN nearly closes the gap, and wasn't made self-consistent. Fitted to the screening in the random-phase approximation on r²SCAN's bands, its inverse range is 1.17 Å⁻¹.", "Spin–orbit coupling closes the host's gap in r²SCAN, or nearly does, and may invert its bands, so that gap's change may understate how far the edges move.", "The search can still miss a lower structure. In 91 settled defects of a random sample, twelve further random starting structures at each charge that they held lowered the least energy at some Fermi level by over 0.1 eV in 11, in r²SCAN's first supercell. The median of those falls was 0.4 eV (17% of the gap), and the largest 1.9 eV. Counting unstable charges too, 27 of 424 states fell by over 0.1 eV. This record's values include no such further random structures.", "To scale any error here, 0.1 eV is 23% of this crystal's gap in HSE06. The tests and other runs of ours that the methods' notes cite mostly used earlier builds of the programs."], "on r²SCAN+rVV10": ["Aligned by the mean electrostatic potential, HSE06's valence-band top lies 0.16 eV below r²SCAN+rVV10's, and its conduction-band bottom 0.14 eV above r²SCAN+rVV10's, whose gap is 0.13 eV with the supercell's settings. Unless it is said below, a deep level stays put while those edges move, so its depth changes by that edge's shift.", "With r²SCAN+rVV10, VASP also relaxed the states that are stable or nearly so in a larger supercell, of 128 atoms whose images lie 17.2 Å apart, and corrected them likewise. That changed their energies by −0.04 eV at +1 and +0.14 eV at 0. In that cell they and the perfect crystal were last relaxed with four k-points in place of one, which by itself changed their energies by up to 0.08 eV. The results include those changes, while the structures are the first cell's. Any other charge takes the change of the nearest one that was repeated. Counting from the valence-band top, the first cell alone gave (+1/0) at 0.40 eV.", "The level (+1/0) isn't settled: at a charge of 0, no sure result came of the search for a distortion that traps its electron. It isn't known whether the defect can turn negative.", "At a charge of +1, it has 4 As at 2.39 Å, where In had 4 As at 2.63 Å.", "Where Ru has a partly filled d or f shell, its levels are less sure, since r²SCAN misplaces such a shell.", "These further numbers aren't settled. By r²SCAN+rVV10's own states, at +1, 0, −1, −2 and −3, (+1/0) lies 0.15 eV inside the conduction band.", "These numbers aren't settled, and are only for information. With the Fermi level at the valence-band top, the formation energy came out at 2.32 eV or less at a charge of 0. A bound isn't a run's energy, but that of the next charge with a weakly bound carrier added.", "With the Fermi level at the valence-band top, the formation energy is 3.33 eV at a charge of −1, 4.73 eV at −2 and 6.56 eV at −3. By these runs those charges are never stable, and in a larger cell the defect may not keep them.", "The chemical potentials rest on energies at 0 K in r²SCAN+rVV10, by our DFT code, of the elements, the host and any competing phases, each relaxed within its symmetry and searched for lower magnetic states in small cells. Those phases were picked from lists of known and predicted crystals by earlier calculations and learned potentials' estimates, so one may have been missed. Unmeasured cells that seem to be only the host with a little of the guest weren't counted."], "on HSE06": ["Our DFT code then relaxed the perfect cell and five of the defect's structures in HSE06, on the same lattice but without dispersion forces. The perfect cell's atoms hardly moved. The valence-band top is the perfect cell's highest level, moved by HSE06's step from its k-point to the true top, and the gap of 0.4 eV is HSE06's by our DFT code.", "At each structure's end our DFT code searched for a lower electronic state, with the net spin free. The atoms were held in that search, so it can miss a state that is lower only once they have moved. For the states that count it found none more than 0.03 eV lower.", "With r²SCAN+rVV10, VASP also relaxed the states that are stable or nearly so in a larger supercell, of 128 atoms whose images lie 17.2 Å apart, and corrected them likewise. That changed their energies by −0.04 eV at +1 and +0.14 eV at 0. In that cell they and the perfect crystal were last relaxed with four k-points in place of one, which by itself changed their energies by up to 0.08 eV. HSE06 wasn't run in that cell, and its energies at those charges are given the same changes. Any other charge takes the change of the nearest one that was repeated.", "As the Fermi level rises through the gap, the defect's charge goes from +1 to 0. (+1/0) isn't settled: at a charge of 0, no sure result came of the search for a distortion that traps its electron. It isn't known whether the defect can turn negative.", "Counting from the valence-band top, the study from r²SCAN+rVV10's energies, in the same gap, has (+1/0) not settled.", "At a charge of +1, it has 4 As at 2.39 Å, where In had 4 As at 2.63 Å.", "The defect's own relaxation in HSE06 gained 0.00 eV at +1, 0.01 eV at 0, 0.01 eV at −1, 0.01 eV at −2 and 0.00 eV at −3.", "Where Ru has a partly filled d or f shell, its levels are less sure, since its starting structures and spins come from semilocal functionals, and a hybrid too can misplace such a shell.", "These further numbers aren't settled. By HSE06's own states, at +1, 0, −1, −2 and −3, (+1/0) lies 0.10 eV inside the conduction band."], "on DD-RSH-CAM": ["Our DFT code then relaxed the perfect cell and five of the defect's structures in DD-RSH-CAM, on the same lattice but without dispersion forces. The perfect cell's atoms hardly moved. The valence-band top is the perfect cell's highest level, moved by DD-RSH-CAM's step from its k-point to the true top, and the gap of 0.5 eV is DD-RSH-CAM's by our DFT code. DD-RSH-CAM's share of exact exchange falls from 100% at short range to 8% at long range, which is the inverse of the crystal's electronic permittivity, and is half way between at 0.4 Å.", "At each structure's end our DFT code searched for a lower electronic state, with the net spin free. The atoms were held in that search, so it can miss a state that is lower only once they have moved. At a charge of −3 the state that counts is that search's, with two unpaired electrons, and lies 0.21 eV below the state with no net spin from which the search began, which is part of its gain on relaxing.", "With r²SCAN+rVV10, VASP also relaxed the states that are stable or nearly so in a larger supercell, of 128 atoms whose images lie 17.2 Å apart, and corrected them likewise. That changed their energies by −0.04 eV at +1 and +0.14 eV at 0. In that cell they and the perfect crystal were last relaxed with four k-points in place of one, which by itself changed their energies by up to 0.08 eV. DD-RSH-CAM wasn't run in that cell, and its energies at those charges are given the same changes. Any other charge takes the change of the nearest one that was repeated.", "As the Fermi level rises through the gap, the defect's charge goes from +1 to 0. (+1/0) lies 0.50 eV above the valence-band top and 0.03 eV below the conduction-band bottom. No negative state was found to be stable in the gap (though the crossing (0/−1) lies only 0.41 eV inside the conduction band).", "Counting from the valence-band top, the study from r²SCAN+rVV10's energies, in HSE06's gap of 0.4 eV, has (+1/0) not settled.", "At a charge of 0, with one unpaired electron and 70% of the atoms' spin on one Ru, it has 4 As at 2.40 Å, where In had 4 As at 2.63 Å. At a charge of +1, it has 4 As at 2.39 Å, where In had 4 As at 2.63 Å.", "The defect's own relaxation in DD-RSH-CAM gained 0.00 eV at +1, 0.01 eV at 0, 0.02 eV at −1, 0.01 eV at −2 and 0.22 eV at −3.", "Where Ru has a partly filled d or f shell, its levels are less sure, since its starting structures and spins come from semilocal functionals, and a hybrid too can misplace such a shell. No sure result came of the search for a distortion that traps an electron at a charge of +1, so a lower state at a charge of 0 may have been missed."]}, "run_times": ["HSE06 single point, with a search for lower states, in our DFT code (54 atoms): 13 s on one H200.", "HSE06 relaxation, with a search for lower states, in our DFT code, 6 runs (54 atoms): 10 to 35 s each on one H200.", "HSE06 band edges of the host in our DFT code (2 atoms): 17 s on 16 vCPUs (Intel Xeon).", "DD-RSH-CAM single point, with a search for lower states, in our DFT code (54 atoms): 30 s on one H200.", "DD-RSH-CAM relaxation, with a search for lower states, in our DFT code, 6 runs (54 atoms): 12 to 58 s each on one H200.", "DD-RSH-CAM band edges of the host in our DFT code (2 atoms): 13 s on 16 vCPUs (AMD EPYC).", "HSE06 single point of a reference in our DFT code, 2 runs (1 to 2 atoms): 24 to 35 s each on 8 vCPUs (AMD EPYC).", "r²SCAN+rVV10 single point, with a search for lower states, in our DFT code, 2 runs (54 atoms): 45 to 83 s each on 8 vCPUs (AMD EPYC).", "r²SCAN+rVV10 single point of a reference in our DFT code, 2 runs (1 to 2 atoms): 3 to 4 s each on 8 vCPUs (AMD EPYC)."]}